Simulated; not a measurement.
{"formula": "CdSe", "space_group": "P6_3mc", "property": "the band gap in LAK, TASK, mTASK or HLE17, semilocal stand-ins for a hybrid", "method": {"name": "a meta-GGA made for gaps, starting from the crystal as relaxed in r²SCAN+rVV10", "program": "VASP 6.6.1", "settings": {"functional": "HLE17"}, "run_in": "HLE17", "in_general": "Each meta-GGA is self-consistent on the ground state's structure and magnetic order, without spin–orbit coupling. In our tests against measured gaps, mean errors for s–p semiconductors and wide-gap insulators were: TASK +0.1 and −0.5 eV, mTASK +0.4 and +0.5, LAK −0.2 and −2.4, HLE17 −0.3 and −1.7, and r²SCAN −0.6 and −2.5. All were low for oxides with empty d shells, and TASK averaged −0.7 in oxides and fluorides. VASP gives the levels, and our own scripts find the band edges. Any check in GPAW calls Libxc through a wrapper of our own for LAK and HLE17, and makes some of its PAW files afresh.", "caveats": ["HLE17's authors scaled its exchange and correlation empirically, partly to match semiconductors' measured band gaps, and this crystal may have been among those used."]}, "structure": {"cell": {"a": 4.317, "c": 7.041}, "sites": [["Cd", "2b", "1/3", "2/3", 0], ["Se", "2b", "1/3", "2/3", 0.3759]], "relaxed_in": "r²SCAN+rVV10", "starting_structure": "a measured one from the Crystallography Open Database"}, "values": {"band_gap_in_HLE17_in_eV": 1.56, "excess_of_the_least_direct_gap_over_the_band_gap_in_HLE17_in_eV": 0}, "notes_on_the_results": {"notes": ["Band gap in HLE17, by VASP, on the structure that r²SCAN+rVV10 gave: 1.56 eV, direct, at Γ.", "Band gap in r²SCAN+rVV10 itself, by our DFT code in the ground state: 1.09 eV, direct, at Γ."]}, "run_times": {"this_calculation": ["VASP, HLE17 ground state and band-edge search (4 atoms, 108 k-points): 45 s on 16 vCPUs (AMD EPYC)."]}}